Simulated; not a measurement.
{"formula": "V6O13", "space_group": "Fmmm", "property": "surface energy and work function", "of": {"face": "(0 1 3)", "termination": "half a plane of O, with O at 0.30 Å and O at 0.42 Å beneath it as cut"}, "method": {"name": "r²SCAN on a slab", "program": "dft", "known_error": "In our r²SCAN tests on four faces of Fe and Ni, work functions were 0.25 to 1.0 eV too low, and Fe's mean surface energy matched measurement; other magnets' are untested."}, "notes": ["The slab was started in the crystal's magnetic order, and no other was tried at the face.", "The surface stress is rough: in our test on one face of a metal, it went from 0.8 to 1.9 N/m with the mesh and the thickness.", "The moments are sizes, for each element's outermost atoms, however deep those lie. Each is within a sphere whose radius is about 0.4 of its atom's shortest bond, so a change in that bond at the face changes the value by that alone.", "The cut leaves half of one plane on each side, and a face that ends in a whole plane can have very different values.", "The cut breaks 14.8 V–O (1.64 to 2.34 Å) bonds per nm², for the two new faces together.", "The slab's atoms weren't shaken in DFT, so any distortion that orders the orbitals at the face may have been missed. In our tests with a U on six faces whose ions have a choice of orbitals, shaking lowered two surface energies, by 12 and 23%.", "The slab is bare and stoichiometric. A learned potential (PET-OMat) chose its cut and starting positions, from which r²SCAN relaxed it, with its middle held. A reconstruction may have been missed, and no other thickness was tried.", "The remaining notes are on the crystal's structure and ground state.", "A real form can lie above another if it is made at high pressure or temperature. DFT can also misrank two forms, as r²SCAN puts rutile above anatase, and hcp Co above bcc.", "Without a U, r²SCAN can turn an insulating oxide or halide with moments into a metal.", "r²SCAN can give a metal moments that are too large, or that the real one lacks, and can choose the wrong order."], "caution": "Some of these results are doubtful; see the notes after them.", "structure": {"cell": {"a": 3.672, "b": 11.813, "c": 19.821}, "sites": [["V", "8h", 0, 0.1483, 0], ["V", "16m", 0, 0.147, 0.1818], ["O", "4a", 0, 0, 0], ["O", "8h", 0, 0.3214, 0], ["O", "8i", 0, 0, 0.1968], ["O", "16m", 0, 0.1517, 0.099], ["O", "16m", 0, 0.1766, 0.2985]], "relaxed_in": "r²SCAN", "starting_structure": "a calculated one from the Materials Project", "slab": {"atoms": 152, "thickness_A": 11.5, "surface_cell": {"a": 3.67, "b": 40.61, "gamma": 90.0}}}, "values": {"surface_energy_J_per_m2": 1.07, "work_function_eV": 5.51, "tensile_surface_stress_averaged_over_directions_N_per_m": 0.4, "outer_atoms_move_out_from_slab_middle_A": {"O": 0.21}, "moment_within_spheres_of_topmost_atoms_μB": {"V": 0.78}, "their_moment_within_spheres_in_the_crystal_μB": {"V": 0.44}}, "ground_state": {"method": "r²SCAN", "program": "dft", "energy_above_hull_meV_per_atom": 11, "magnetic_order": "antiferromagnetic", "kind_of_order_is_decided_in_this_method": false}, "notes_on_the_results": {"notes": ["Relaxing moves V atoms by up to 1.0 Å, so the values are of a face that has rearranged, and may no longer end as it was cut.", "Relaxed in a learned potential, the crystal itself gains a little by distorting, which may have lowered this surface energy by up to 0.08 J/m².", "In r²SCAN+U (U = 1 eV on V) the crystal is a metal. Here it's relaxed and cut without the U, which our slabs keep only for closed shells, or for magnets with a clear gap. The slab's d or f electrons may still have settled in other orbitals than the crystal's, which isn't checked directly.", "Another cut of this face gives 1.07 J/m², as the mean of its two sides.", "The remaining notes are on the crystal's structure and ground state.", "The crystal lies 11 meV per atom above another structure of this formula, one from the Materials Project in space group C2/m.", "The magnetic order is undecided, since the lowest states are too close to rank with confidence."]}, "run_times": {"this_property": ["The learned potential PET-OMat, first guess at the structure, which DFT may not use (38 atoms): 8 s on 4 vCPUs (Intel Xeon).", "The learned potential PET-OMat, screening and relaxations of candidate slabs, 8 runs: from 8 s (at most 96 atoms) to 9.0 min (at most 170 atoms, 8 faces) on 16 vCPUs (AMD EPYC), summing to 28 min.", "r²SCAN relaxation in a fixed cell, 5 runs (spin-polarised, cell with vacuum): from 5.7 min (152 atoms, 10 k-points, 10 steps) to 13 min (152 atoms, 12 k-points, 15 steps) on 32 vCPUs (AMD EPYC), summing to 47 min.", "r²SCAN relaxation in a fixed cell (114 atoms, 20 k-points, spin-polarised, cell with vacuum, 8 steps): 3.7 min on 16 vCPUs (AMD EPYC).", "r²SCAN single point, 6 runs (spin-polarised): from 5.8 min (152 atoms, 27 k-points, cell with vacuum) to 35 min (152 atoms, 30 k-points, cell with vacuum) on 32 vCPUs, summing to 83 min.", "r²SCAN single point, 3 runs (spin-polarised): from 4.0 min (38 atoms, 540 k-points) to 8.4 min (38 atoms, 690 k-points) on 16 vCPUs (AMD EPYC), summing to 18 min.", "Together these used 82 vCPU-hours.", "These runs were for 6 cuts of its faces together."]}}